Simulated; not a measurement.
{"formula": "Hf3C2As", "space_group": "P6_3/mmc", "property": "electric field gradients and quadrupole couplings", "method": {"name": "r²SCAN", "program": "dft", "known_error": "In our tests on 74 crystals, 83 quadrupole couplings of various elements lay typically 10% from the measured ones, and within 25% four times in five, though small ones can be far off."}, "notes": ["The gradients are for atoms at rest. Vzz is the tensor's principal value of largest size. A coupling is the size of eQVzz/h, for the isotope's tabulated quadrupole moment Q (Stone, IAEA, INDC(NDS)-0833, 2021). A site's number counts its element's sites in the structure's order.", "Spin–orbit coupling is left out, which can move the gradients at and beside Hf. In our tests it moved some heavy elements' by next to nothing, and Bi's in Bi₂Se₃ by over half."], "caution": "Some of these results are doubtful; see the notes after them.", "values": {"sites": {"Hf1": {"Vzz_1e21_V_per_m2": -1.74, "asymmetry": 0.0, "isotope": "177Hf", "quadrupole_coupling_size_MHz": 141, "highest_NQR_line_MHz": 30.3}, "Hf2": {"Vzz_1e21_V_per_m2": 2.46, "asymmetry": 0.0, "isotope": "177Hf", "quadrupole_coupling_size_MHz": 201, "highest_NQR_line_MHz": 43.0}, "C": {"Vzz_1e21_V_per_m2": 0.28, "asymmetry": 0.0}, "As": {"Vzz_1e21_V_per_m2": -2.62, "asymmetry": 0.0, "Vzz_axis": "along c", "isotope": "75As", "quadrupole_coupling_size_MHz": 19.7, "highest_NQR_line_MHz": 9.85}}}, "structure": {"cell": {"a": 3.389, "c": 17.688}, "sites": [["Hf", "2a", 0, 0, 0], ["Hf", "4f", "1/3", "2/3", 0.1432], ["C", "4f", "1/3", "2/3", 0.5771], ["As", "2b", 0, 0, 0.25]], "relaxed_in": "r²SCAN", "starting_structure": "a calculated one from the Open Quantum Materials Database"}, "ground_state": {"method": "r²SCAN", "program": "dft", "energy_above_hull_meV_per_atom": 0, "magnetic_order": "none"}, "notes_on_the_results": {"notes": ["By Löwdin's projections, As's p orbital along the axis of Vzz holds 1.33 electrons, and the two across it 1.26 each on average. These counts move charge from anions to cations, so they compare only between sites with like neighbours, and to about 0.03 electron. In our tests an imbalance of under 0.2 electron followed the gradient poorly.", "At Hf1, Hf2 and C, a coarser mesh of k-points may change the gradient by up to a quarter, or by 0.04 × 10²¹ V/m² where it is small."]}, "run_times": {"this_property": ["r²SCAN single point with electric field gradients (12 atoms, 1,444 k-points): 8 s on 16 vCPUs (AMD EPYC).", "r²SCAN single point with electric field gradients (12 atoms, 675 k-points): 22 s on 4 vCPUs (AMD EPYC).", "r²SCAN single point (12 atoms, 675 k-points): 28 s on 4 vCPUs (AMD EPYC).", "Together these used 5.5 vCPU-minutes."]}}